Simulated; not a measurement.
{"formula": "MgBrCl", "space_group": "P2_1/m", "property": "orbital make-up of the electronic states", "method": {"name": "r²SCAN+rVV10, with Löwdin's projections of the states", "program": "our DFT code", "known_error": "In our tests on 61 crystals, our DFT code and VASP agreed within 0.05 eV on a centre and 1 point on a share nine times in ten, but another choice of orbitals often changes a share by 10 to 60% of itself, and typically moves a centre by 0.1 eV, or by 0.3 for an early metal's d and 0.7 for a metal's p."}, "notes": ["Our DFT code projects the states on free atoms' orbitals, made orthogonal by Löwdin's method, and our own script averages over energy, so counts and shares are approximate.", "A shell's centre is the mean energy of the middle 80% of its filled states, over all its element's atoms, and its marks are the means around their 10% and 90% points. Its count includes its share of the bonds, so a formally empty shell has one too.", "Energies are from the valence-band top, and states are counted down to −17 eV. A shell may have gaps between its marks, so its centre is a mean and needn't be a level. Weight in a distant band can pull a mark far out, and the centre too.", "The shares of the highest filled and the lowest empty state are means over any states that are degenerate with them. Those within 0.3 eV can differ, since a flatter band nearby can outweigh that state.", "These states are calculated without spin–orbit coupling, which would split Br 4p.", "The remaining notes are on the crystal's structure and ground state.", "The gap of a halide in r²SCAN+rVV10 is typically 25 to 35% too narrow, by our tests."], "caution": "Some of these results are doubtful; see the notes after them.", "values": {"filled_shells": {"Br 4p": {"electrons_per_atom": 5.7, "centre_eV": -1.34, "lower_mark_eV": -3.1, "upper_mark_eV": -0.4}, "Cl 3p": {"electrons_per_atom": 5.7, "centre_eV": -2.18, "lower_mark_eV": -3.5, "upper_mark_eV": -1.0}}, "shares_within_0.3_eV_of_the_valence_band_top_percent": {"Br 4p": 93, "Cl 3p": 6, "the rest": 1}, "shares_within_0.3_eV_of_the_conduction_band_bottom_percent": {"Br 4p": 6, "Cl 3p": 4, "the rest": 89}, "shares_of_the_highest_filled_state_percent": {"Br 4p": 97, "Cl 3p": 2, "the rest": 1}, "shares_of_the_lowest_empty_state_percent": {"Br 4p": 5, "Cl 3p": 4, "the rest": 91}}, "structure": {"cell": {"a": 6.446, "b": 3.73, "c": 6.132, "beta": 91.36}, "sites": [["Mg", "2e", 0.2437, 0.25, 0.0037], ["Br", "2e", 0.59, 0.25, 0.2472], ["Cl", "2e", 0.9129, 0.25, 0.7797]], "relaxed_in": "r²SCAN+rVV10", "starting_structure": "a calculated one from the Alexandria database"}, "ground_state": {"method": "r²SCAN+rVV10", "program": "our DFT code", "energy_above_hull_meV_per_atom": 6, "magnetic_order": "none"}, "notes_on_the_results": {"notes": ["The rest of the states lies in shells that aren't named, such as most elements' outer s, or in no orbital, as between the atoms. At the conduction-band bottom it is so large that the named shells are a poor description. Most metals' empty p shells aren't projected on, so their neighbours' counts and shares take in part of that weight."]}, "run_times": {"this_property": ["Our DFT code, r²SCAN+rVV10 single point with density of states (6 atoms, 112 k-points, 1,215-point k-mesh for the density of states): 7 s on 16 vCPUs (AMD EPYC)."]}}